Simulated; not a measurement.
{"material": "amorphous Ga₀.₈Hf₀.₂O₁.₆ on Ge", "family": "amorphous insulators on silicon, germanium and other cubic channels", "design": {"channel": "Ge", "host": "Ga", "guest": "Hf", "share": 0.2, "nitrogen": 0}, "what": "one cell of amorphous Ga₀.₈Hf₀.₂O₁.₆", "formula": "Ga36Hf9O72", "method": "Quenched from the melt with the learned potential PET-MAD, which also gave the vibrations, and relaxed with its cell in r²SCAN (our DFT code). The gap with vibrations is from one snapshot, so its difference from the gap at rest is noisy. A gap is at Γ. It passes over one filled level for every 20 anions, and up to as many empty ones that are spread over fewer than ten atoms. The optical permittivity is from r²SCAN in VASP.", "check_against_measurements": {"summary": "This method failed its check, against internal photoemission from one group on 12 channels and photoemission from seven groups on silicon. Between channels, a change in the insulator's conduction edge over the channel's valence edge was 0.68 eV off (root mean square), where 0.5 was allowed and predicting no change gives 0.70. A change of insulator was 0.69 eV off for electrons, against 0.64, and 0.87 for holes, against 0.92. Without silica, both were about twice as far off as predicting no change. Against internal photoemission, the conduction edges of insulators other than silica lay 0.5 eV too low on silicon, on average, and 0.5 eV too high on germanium. Barriers for holes were 0.7 eV too high on average, and Al₂O₃'s and HfO₂'s on silicon 0.9 to 2.3 eV too high. Nine of the alloy channels weren't compared, SiGe among them. The channel's gap, which the barrier for electrons subtracts, is unchecked, as are the density, the permittivity and the bonds.", "properties": {}}, "caveats": ["By our own rule, a cell is partly crystallised if its cations' strongest Bragg peak is over half a perfect crystal's. Glassy ones have 0.15 to 0.4 of it, and some lie between.", "The hybrid's gaps of these glasses can miss those of real films by about 2 eV either way. Silica's is 9.9 eV against a measured 8.9 (Afanas'ev and Stesmans, 2000)."], "quench_ps": 14.7, "partly_crystallised": false, "density_g_cm3": 5.917, "optical_permittivity_zz": 3.505, "gap_ev": {"r2scan": 3.081, "hse06": 4.217, "dielectric_dependent_pbe0": 5.309, "dielectric_dependent_pbe0_with_vibrations": 4.988}, "cations": {"Ga": {"anions_around": 4.472, "median_bond_angstrom": 1.892}, "Hf": {"anions_around": 6.222, "median_bond_angstrom": 2.113}}, "largest_force_left_ev_angstrom": 0.023, "structure_from_learned_potential": {"lattice_angstrom": [[11.412, 0.0, 0.0], [0.0, 11.412, 0.0], [0.0, 0.0, 11.412]], "sites_fractional": [["O", 0.4667, 0.234, 0.1672], ["O", 0.1704, 0.2674, 0.5741], ["O", 0.0106, 0.5481, 0.6324], ["O", 0.0734, 0.8213, 0.5684], ["Ga", 0.9287, 0.2202, 0.8691], ["O", 0.9551, 0.9704, 0.7464], ["O", 0.4218, 0.0389, 0.9067], ["Ga", 0.8265, 0.0396, 0.6896], ["Ga", 0.3743, 0.3859, 0.7495], ["Ga", 0.1216, 0.0923, 0.9824], ["O", 0.2224, 0.5767, 0.5401], ["Ga", 0.1905, 0.1735, 0.7093], ["Ga", 0.7891, 0.3163, 0.261], ["O", 0.1812, 0.1414, 0.3808], ["Ga", 0.3915, 0.647, 0.2578], ["O", 0.3382, 0.3083, 0.3378], ["Ga", 0.0712, 0.2613, 0.3592], ["Ga", 0.385, 0.2053, 0.9207], ["Ga", 0.8507, 0.5764, 0.6109], ["Ga", 0.4311, 0.8833, 0.4361], ["O", 0.0687, 0.4088, 0.4289], ["O", 0.6062, 0.7152, 0.7143], ["O", 0.9353, 0.382, 0.8517], ["O", 0.9588, 0.1396, 0.01], ["Ga", 0.1386, 0.4359, 0.5814], ["Ga", 0.7496, 0.8402, 0.9979], ["O", 0.6812, 0.7212, 0.0955], ["O", 0.3532, 0.0208, 0.2305], ["O", 0.0917, 0.5413, 0.1743], ["O", 0.3444, 0.851, 0.0607], ["O", 0.7388, 0.0319, 0.9699], ["Ga", 0.1012, 0.9082, 0.7259], ["O", 0.4452, 0.5376, 0.3621], ["Hf", 0.4765, 0.3891, 0.2606], ["Hf", 0.8634, 0.5566, 0.8843], ["O", 0.1542, 0.427, 0.9969], ["Ga", 0.6413, 0.57, 0.0508], ["Ga", 0.1308, 0.6052, 0.0194], ["O", 0.0905, 0.1978, 0.8355], ["O", 0.5449, 0.5714, 0.9175], ["O", 0.5862, 0.8612, 0.9384], ["O", 0.4242, 0.7414, 0.5311], ["O", 0.5695, 0.9736, 0.4024], ["O", 0.5798, 0.5255, 0.5665], ["O", 0.1312, 0.9919, 0.1251], ["Ga", 0.6541, 0.2665, 0.7268], ["Hf", 0.2559, 0.8809, 0.2207], ["O", 0.4744, 0.6327, 0.1208], ["O", 0.2463, 0.7028, 0.2814], ["O", 0.4775, 0.9464, 0.5986], ["O", 0.2617, 0.1727, 0.0313], ["O", 0.9082, 0.236, 0.3628], ["Hf", 0.2988, 0.1756, 0.2119], ["Ga", 0.0152, 0.8779, 0.1322], ["Hf", 0.5204, 0.8133, 0.0997], ["O", 0.6593, 0.2669, 0.5634], ["Hf", 0.4078, 0.564, 0.5362], ["O", 0.1345, 0.2727, 0.2094], ["O", 0.0344, 0.5871, 0.8922], ["O", 0.8142, 0.4788, 0.4908], ["O", 0.8719, 0.4466, 0.2453], ["Ga", 0.3013, 0.6713, 0.8083], ["Ga", 0.4072, 0.5121, 0.0033], ["O", 0.0513, 0.8372, 0.2907], ["Ga", 0.6871, 0.936, 0.299], ["O", 0.5812, 0.1223, 0.72], ["O", 0.8045, 0.1882, 0.7682], ["O", 0.1659, 0.7434, 0.7526], ["O", 0.8704, 0.9086, 0.0884], ["O", 0.7085, 0.9383, 0.7419], ["O", 0.7713, 0.0608, 0.5363], ["O", 0.6207, 0.9372, 0.1575], ["O", 0.6419, 0.3572, 0.3384], ["O", 0.8436, 0.738, 0.6017], ["Ga", 0.7523, 0.7844, 0.732], ["Ga", 0.6638, 0.4098, 0.4939], ["Ga", 0.9355, 0.4912, 0.3795], ["Ga", 0.8681, 0.0866, 0.4095], ["O", 0.4014, 0.5709, 0.7248], ["O", 0.1977, 0.4349, 0.7388], ["Ga", 0.6006, 0.2679, 0.071], ["Ga", 0.3178, 0.2618, 0.4933], ["O", 0.3385, 0.4577, 0.1547], ["Ga", 0.1809, 0.4105, 0.1501], ["O", 0.1705, 0.9663, 0.8773], ["Ga", 0.0902, 0.6745, 0.2619], ["O", 0.5563, 0.3873, 0.759], ["O", 0.7473, 0.232, 0.1281], ["O", 0.3703, 0.3914, 0.578], ["Ga", 0.3208, 0.9169, 0.9135], ["Hf", 0.9386, 0.8153, 0.4437], ["O", 0.8119, 0.7384, 0.8782], ["Ga", 0.824, 0.0782, 0.0984], ["O", 0.2846, 0.6177, 0.9571], ["O", 0.9865, 0.6456, 0.3892], ["Hf", 0.5981, 0.0281, 0.8717], ["O", 0.5756, 0.4256, 0.1111], ["O", 0.2692, 0.9111, 0.408], ["O", 0.3829, 0.8116, 0.8028], ["O", 0.5606, 0.2032, 0.9346], ["Ga", 0.1581, 0.0075, 0.4751], ["O", 0.9923, 0.9933, 0.4526], ["O", 0.7895, 0.8395, 0.3717], ["O", 0.102, 0.7483, 0.0947], ["Ga", 0.092, 0.4225, 0.8549], ["O", 0.1805, 0.0274, 0.6364], ["Ga", 0.4821, 0.8081, 0.6732], ["Ga", 0.1168, 0.6748, 0.6144], ["O", 0.7829, 0.5055, 0.017], ["O", 0.4269, 0.1523, 0.4959], ["O", 0.7987, 0.0551, 0.2667], ["Hf", 0.5737, 0.0887, 0.5443], ["O", 0.4413, 0.8054, 0.2776], ["O", 0.7614, 0.5359, 0.7403], ["O", 0.3806, 0.376, 0.9171], ["O", 0.335, 0.2202, 0.7626], ["Ga", 0.5844, 0.551, 0.7536]]}, "structure_after_r2scan": {"lattice_angstrom": [[11.045, 0.164, 0.315], [0.164, 11.662, -0.075], [0.315, -0.075, 11.489]], "sites_fractional": [["O", 0.482, 0.232, 0.1604], ["O", 0.1663, 0.2705, 0.5809], ["O", 0.9909, 0.5522, 0.6484], ["O", 0.0463, 0.8269, 0.6004], ["Ga", 0.9386, 0.1903, 0.8441], ["O", 0.97, 0.0369, 0.7486], ["O", 0.4297, 0.0419, 0.9109], ["Ga", 0.8223, 0.0498, 0.6809], ["Ga", 0.3694, 0.3919, 0.7438], ["Ga", 0.1279, 0.0912, 0.9889], ["O", 0.2081, 0.5868, 0.5586], ["Ga", 0.2133, 0.1703, 0.6997], ["Ga", 0.7971, 0.324, 0.2672], ["O", 0.1836, 0.1483, 0.383], ["Ga", 0.3897, 0.6536, 0.2638], ["O", 0.3543, 0.3046, 0.3373], ["Ga", 0.071, 0.2685, 0.3686], ["Ga", 0.3858, 0.2162, 0.9163], ["Ga", 0.8303, 0.5783, 0.5992], ["Ga", 0.4352, 0.8835, 0.4368], ["O", 0.0721, 0.4135, 0.4387], ["O", 0.6018, 0.7167, 0.7156], ["O", 0.9483, 0.3554, 0.8267], ["O", 0.9608, 0.1318, 0.9975], ["Ga", 0.131, 0.4425, 0.5928], ["Ga", 0.7696, 0.8045, 0.9894], ["O", 0.6899, 0.6997, 0.0848], ["O", 0.3542, 0.0256, 0.2283], ["O", 0.1046, 0.5428, 0.1825], ["O", 0.3516, 0.8535, 0.0648], ["O", 0.6963, 0.0914, 0.0086], ["Ga", 0.1032, 0.923, 0.7324], ["O", 0.429, 0.5367, 0.3595], ["Hf", 0.4845, 0.3942, 0.2486], ["Hf", 0.8832, 0.5249, 0.8504], ["O", 0.1129, 0.4194, 0.0069], ["Ga", 0.65, 0.5513, 0.0372], ["Ga", 0.1044, 0.591, 0.0178], ["O", 0.1176, 0.2016, 0.8394], ["O", 0.5413, 0.5645, 0.917], ["O", 0.6125, 0.8671, 0.9469], ["O", 0.4187, 0.7436, 0.5302], ["O", 0.5645, 0.9882, 0.3965], ["O", 0.576, 0.531, 0.5621], ["O", 0.1274, 0.9836, 0.1202], ["Ga", 0.6306, 0.2591, 0.7407], ["Hf", 0.2527, 0.8922, 0.2255], ["O", 0.4745, 0.6256, 0.1249], ["O", 0.2405, 0.7174, 0.2634], ["O", 0.4847, 0.939, 0.595], ["O", 0.264, 0.1756, 0.034], ["O", 0.9065, 0.2348, 0.3699], ["Hf", 0.3109, 0.1815, 0.2113], ["Ga", 0.003, 0.8783, 0.1289], ["Hf", 0.5308, 0.8024, 0.1037], ["O", 0.6436, 0.2635, 0.5695], ["Hf", 0.3991, 0.5701, 0.5358], ["O", 0.1402, 0.2754, 0.2181], ["O", 0.0391, 0.5884, 0.8779], ["O", 0.8123, 0.4742, 0.485], ["O", 0.8928, 0.4419, 0.2455], ["Ga", 0.2927, 0.6778, 0.8224], ["Ga", 0.399, 0.511, 0.0007], ["O", 0.0472, 0.8472, 0.2857], ["Ga", 0.6943, 0.9368, 0.3024], ["O", 0.5829, 0.1061, 0.7193], ["O", 0.7874, 0.1849, 0.7742], ["O", 0.1634, 0.7596, 0.764], ["O", 0.8676, 0.9149, 0.0543], ["O", 0.7345, 0.9366, 0.7564], ["O", 0.7687, 0.0601, 0.5318], ["O", 0.6335, 0.913, 0.1666], ["O", 0.6414, 0.364, 0.3425], ["O", 0.8307, 0.7348, 0.5903], ["Ga", 0.7498, 0.7808, 0.7322], ["Ga", 0.6571, 0.403, 0.5008], ["Ga", 0.944, 0.4988, 0.3767], ["Ga", 0.8756, 0.0846, 0.4041], ["O", 0.3938, 0.5798, 0.7259], ["O", 0.1966, 0.4322, 0.7417], ["Ga", 0.6231, 0.2464, 0.0594], ["Ga", 0.318, 0.2726, 0.4904], ["O", 0.341, 0.4405, 0.1441], ["Ga", 0.1773, 0.4061, 0.1465], ["O", 0.1765, 0.9714, 0.8795], ["Ga", 0.0809, 0.6828, 0.2501], ["O", 0.5427, 0.3942, 0.7471], ["O", 0.765, 0.2364, 0.1433], ["O", 0.3662, 0.4005, 0.5702], ["Ga", 0.3297, 0.9206, 0.9211], ["Hf", 0.9423, 0.8188, 0.4517], ["O", 0.8249, 0.7213, 0.8578], ["Ga", 0.8275, 0.0827, 0.0987], ["O", 0.2709, 0.616, 0.9666], ["O", 0.9853, 0.6522, 0.3881], ["Hf", 0.6097, 0.0298, 0.8777], ["O", 0.5938, 0.4124, 0.1018], ["O", 0.2687, 0.9131, 0.4098], ["O", 0.3863, 0.8096, 0.8137], ["O", 0.5592, 0.2254, 0.9115], ["Ga", 0.1648, 0.0223, 0.4778], ["O", 0.9988, 0.9947, 0.4606], ["O", 0.7917, 0.8471, 0.3852], ["O", 0.0437, 0.7287, 0.0941], ["Ga", 0.112, 0.3677, 0.8616], ["O", 0.1946, 0.0259, 0.6358], ["Ga", 0.4748, 0.8058, 0.6706], ["Ga", 0.095, 0.68, 0.6462], ["O", 0.7994, 0.4967, 0.9927], ["O", 0.4041, 0.1472, 0.5195], ["O", 0.8208, 0.0404, 0.2606], ["Hf", 0.5653, 0.0908, 0.5465], ["O", 0.4481, 0.8034, 0.2823], ["O", 0.7496, 0.5291, 0.7319], ["O", 0.3558, 0.382, 0.9127], ["O", 0.3511, 0.2246, 0.7574], ["Ga", 0.5762, 0.5536, 0.7503]]}, "run_times": ["r²SCAN and HSE06 on the channel's crystal in our DFT code (8 atoms): 44 s on 16 vCPUs (Intel Xeon).", "melt, quench and vibrations of the glass with PET-MAD, 6 runs (117 atoms): 2,492 to 3,789 s each on 4 vCPUs (AMD EPYC).", "r²SCAN relaxation of the glass in our DFT code, 6 runs (117 atoms): 137 to 521 s each on 16 vCPUs (AMD EPYC, Intel Xeon).", "levels of the glass in our DFT code, once with HSE06 and twice with dielectric-dependent PBE0, 6 runs (117 atoms): 489 to 868 s each on 16 vCPUs (AMD EPYC).", "melt and quench of the insulator on the channel with PET-MAD, 10 runs (247 atoms): 598 to 1,613 s each on 16 vCPUs (AMD EPYC, Intel Xeon).", "r²SCAN relaxation of the stack in our DFT code, 10 runs (247 atoms): 286 to 769 s each on 16 vCPUs (Intel Xeon)."]}